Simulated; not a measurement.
{"formula": "La2ScCrSe6", "space_group": "P2_1/c", "property": "band gap", "method": {"name": "HSE06, without phonons or spin–orbit coupling", "program": "dft", "known_error": "In our tests on 44 magnetic insulators of 3d metals, HSE06 missed the measured gap, mostly an edge of absorption, by 0.7 eV on average, and was usually too wide."}, "notes": ["HSE06 can open a false gap in a magnetic chalcogenide, pnictide or intermetallic compound of V, Cr, Fe, Co or Ni that is really a metal, or make a real gap far too wide: in one of our tests three times the measured one.", "The remaining notes are on the crystal's structure and ground state.", "r²SCAN can choose the wrong magnetic order, or give one to a crystal that really has none."], "structure": {"cell": {"a": 6.739, "b": 7.424, "c": 11.892, "beta": 123.77}, "sites": [["La", "4e", 0.2909, 0.101, 0.752], ["Sc", "2a", 0, 0, 0], ["Cr", "2d", 0.5, 0, 0.5], ["Se", "4e", 0.1439, 0.0222, 0.2574], ["Se", "4e", 0.2372, 0.6822, 0.0527], ["Se", "4e", 0.3813, 0.1946, 0.0535]], "relaxed_in": "r²SCAN", "starting_structure": "a calculated one from the Alexandria database"}, "values": {"band_gap_eV": 1.21, "gap_type": "direct", "valence_top_at": "Γ", "conduction_bottom_at": "Γ", "least_direct_gap_eV": 1.21}, "ground_state": {"method": "r²SCAN", "program": "dft", "energy_above_hull_meV_per_atom": 21, "band_gap_eV": 0.76, "magnetic_order": "ferromagnetic"}, "notes_on_the_results": {"notes": ["Both edges belong to the majority spin."]}, "run_times": {"this_property": ["HSE06 single point with band energies, 2 runs (20 atoms, 18 k-points, bands at 4 k-points, spin-polarised): 81 to 96 s each on 16 vCPUs (AMD EPYC).", "PBEsol+U single point, 6 runs (20 atoms, 6 k-points, spin-polarised): 18 to 22 s each on 4 vCPUs (AMD EPYC), summing to 2.0 min.", "PBEsol+U search for the lowest filling of the orbitals (20 atoms, 6 k-points, spin-polarised, light settings): 83 s on 4 vCPUs (AMD EPYC).", "Together these used 61 vCPU-minutes."]}}